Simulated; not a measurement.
{"formula": "MgMo6Te6", "space_group": "C2/m", "property": "electric field gradients and quadrupole couplings", "method": {"name": "r²SCAN+rVV10", "program": "dft", "known_error": "In our tests on 74 crystals, 83 quadrupole couplings of various elements lay typically 10% from the measured ones, and within 25% four times in five, though small ones can be far off."}, "notes": ["The gradients are for atoms at rest. Vzz is the tensor's principal value of largest size. A coupling is the size of eQVzz/h, for the isotope's tabulated quadrupole moment Q (Stone, IAEA, INDC(NDS)-0833, 2021). A site's number counts its element's sites in the structure's order.", "Spin–orbit coupling is left out, which can move the gradients at and beside Te. In our tests it moved some heavy elements' by next to nothing, and Bi's in Bi₂Se₃ by over half."], "values": {"sites": {"Mg": {"Vzz_1e21_V_per_m2": -1.61, "asymmetry": 0.35, "Vzz_axis": "at 16° to its shortest bond (to Te)", "isotope": "25Mg", "quadrupole_coupling_size_MHz": 7.74, "highest_NQR_line_MHz": 2.27}, "Mo1": {"Vzz_1e21_V_per_m2": -6.04, "asymmetry": 0.63, "isotope": "95Mo", "quadrupole_coupling_size_MHz": 3.21, "highest_NQR_line_MHz": 0.903}, "Mo2": {"Vzz_1e21_V_per_m2": -7.35, "asymmetry": 0.73, "isotope": "95Mo", "quadrupole_coupling_size_MHz": 3.91, "highest_NQR_line_MHz": 1.08}, "Mo3": {"Vzz_1e21_V_per_m2": -7.98, "asymmetry": 0.24, "isotope": "95Mo", "quadrupole_coupling_size_MHz": 4.24, "highest_NQR_line_MHz": 1.26}, "Te1": {"Vzz_1e21_V_per_m2": 12.8, "asymmetry": 0.78}, "Te2": {"Vzz_1e21_V_per_m2": 14.4, "asymmetry": 0.17}, "Te3": {"Vzz_1e21_V_per_m2": -20.5, "asymmetry": 0.05}}}, "structure": {"cell": {"a": 17.92, "b": 4.55, "c": 9.359, "beta": 120.63}, "sites": [["Mg", "2a", 0, 0, 0], ["Mo", "4i", 0.1529, 0, 0.378], ["Mo", "4i", 0.2861, 0, 0.6871], ["Mo", "4i", 0.3125, 0, 0.4351], ["Te", "4i", 0.1192, 0, 0.6399], ["Te", "4i", 0.1783, 0, 0.0966], ["Te", "4i", 0.4641, 0, 0.7526]], "relaxed_in": "r²SCAN+rVV10", "starting_structure": "a guess, made by putting other elements into another crystal's structure, and relaxing or resizing it with learned potentials"}, "ground_state": {"method": "r²SCAN+rVV10", "program": "dft", "energy_above_hull_meV_per_atom": 0, "magnetic_order": "none"}, "notes_on_the_results": {"notes": ["At Mo1, Mo2, Mo3, Te1, Te2 and Te3, a coarser mesh of k-points may change the gradient by up to a quarter, or by 0.04 × 10²¹ V/m² where it is small."]}, "run_times": {"this_property": ["r²SCAN+rVV10 single point with electric field gradients, 2 runs (13 atoms): 27 s (288 k-points) and 33 s (588 k-points) on 16 vCPUs."]}}